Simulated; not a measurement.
{"title": "Selective deposition: HfCl₄ [hafnium tetrachloride] on a layer of the inhibitor BuCHCH₂ [1-hexene] on bare W(110)", "layer": {"each_molecule_binds_by": "BuCHCH₂ → C₆H₁₁* + ½ H₂", "molecules_in_the_full_cell": 5, "molecules_per_nm2": 3.4, "note": "The layer is taken as given here, whether or not it would form and last at a process's temperature."}, "notation": "A star marks what is bound to the surface, and an inhibitor's group is written as its formula in square brackets.", "series": [{"series": "Selective deposition: HfCl₄ [hafnium tetrachloride] on a layer of BuCHCH₂ [1-hexene] on each surface", "what_changes": "the surface"}, {"series": "Selective deposition: each precursor on a layer of BuCHCH₂ [1-hexene] on bare W(110)", "what_changes": "the precursor"}, {"series": "Selective deposition: HfCl₄ [hafnium tetrachloride] on a layer of each inhibitor on bare W(110)", "what_changes": "the inhibitor"}], "method": {"slab": "The slab was cut from the bulk crystal, with 4 atomic layers. The lowest 2 are held at the bulk's places. Its pattern was then repeated in a wider cell. Learned potentials proposed the layer's packing. For this record DFT relaxed all but the 42 held atoms of the slab's 169 (W₈₄C₃₀H₅₅), in a periodic cell of 12.94 by 12.94 Å at 118° (1.48 nm²) that is 27.5 Å high. Those atoms and that height are the full layer's.", "dft": "Plane-wave PAW DFT, with a cutoff of 510 eV (around which the plane waves fade out), a 2×2 mesh of k-points shifted from Γ by 0.5 and 0.5 of a step, Gaussian smearing of 0.2 eV and a dipole correction. Each gas is one molecule in a box, at the same cutoff. Structures were converged on r²SCAN+rVV10's own forces, to 0.05 eV/Å, or at worst 0.1, unless a doubt says otherwise, by our optimiser, in which a learned potential only chooses the next point. Each energy is then a single point with a search for lower electronic states, magnetic ones included. The values in optB88-vdW and rev-vdW-DF2 are such single points on r²SCAN+rVV10's structures, and not those methods' own minima or saddles.", "search": "The structures were proposed by the potential PET-MAD (PET-MAD-S 1.6, learned from r²SCAN without spin), with D3(BJ) added. For binding, the whole precursor was dropped on the layer from up to 32 starts, and the lowest were briefly annealed with the layer. A reaction's own start counts as bound too, unless the potential's way in to it has a hump that would hinder it. A lower start behind such a hump is noted, or listed as a reaction if it binds by over 1.8 eV. Each search's energies count from the lowest, in DFT, of a few forms of the layer alone, among them any lower one that it had itself made. These reactions were searched, unless a note says otherwise: the sort that is fastest on the clean face and up to two others, at the roomiest places that the layer leaves, and the likeliest of a few sorts of attack on the inhibitor. For each, the precursor was lowered into the layer from up to 32 starts, held with its bonds half made, and annealed. The lowest structures were climbed to saddles, or scanned along those bonds. Where the top was low, the precursor was also drawn back out by stages, to look for a higher point on its way in. DFT then converged the best path's top and its products, but didn't follow the path between them. A saddle has a negative curvature in DFT along the reacting bonds, and may have soft unstable motions besides. Where none was reached, the top is a structure that springs held, without the springs' energy, which can lie above or below the true saddle. Where the way in has a top too, the values are for the one whose free energy at 500 K is estimated to be higher, and each rate takes whichever is higher by its own method and temperature. A second learned potential also annealed some of the best structures, and its structure is used where DFT found that clearly lower. A lower pose or path, or another reaction altogether, may exist.", "states": "All of these are r²SCAN+rVV10's, unless a key names another method. An atom's number is its place in the cell, and a bonded neighbour is any atom within about 1.3 times the sum of the covalent radii, which at a saddle can be a mere contact. Energies count from the surface before the step, with any arriving gas far away. The dipole is the whole cell's, and is positive where its positive end is on top. The room above a site is the mean distance to the inhibitors' nearest heavy atom from points 1.5, 3 and 4.5 Å above it, each counted up to 6 Å. Positions are those of the precursor and the atoms that hold it, with the vacuum along +z.", "rates": "Rates are by transition-state theory, from each named method's energies on r²SCAN+rVV10's structures, with a value for each temperature. The spread is the range of the methods' logarithms. rev-vdW-DF2 and optB88-vdW are close kin, so their agreement shows little. Gases are ideal, with their translation, rigid rotation, symmetry number and spin. Vibrations from the clean face are r²SCAN+rVV10's harmonic ones for the same sort of state without the inhibitor, so they leave out any entropy that crowding takes. Estimated vibrations come from a rule of ours, which turns a gas's rigid motions into soft vibrations and is fitted to calculated ones, so their prefactors are only typical ones. On 919 calculated states, most of them outside that fit, it misses the free energy's thermal part by 12% on average (about 13-fold in a rate at 280 °C), and by far more with bulky ligands, so it's shifted to match a like calculated state where there is one. Every site is taken to cover 0.2 nm², to match the calculated one, to ignore its neighbours and to trap each molecule that strikes it while it's empty. Desorption follows from that by detailed balance. “At once” marks a constant over kT/h, about 10¹³ s⁻¹, where this theory fails and no spread is given. A reaction's rate is how fast an unreacted site is converted for good, if that were its only reaction. A product can fall back until its by-product leaves, or until a further step uses it up, which is assumed to take a second. Only the time that a site spends unreacted is counted, so a rate can exceed that step's. The rate includes the wait for a molecule, so it can't exceed the collisions, and methods that all reach that limit may still differ on the barrier. Tunnelling, other conformers and a weakly bound molecule's free gliding are left out, so the spread isn't the whole error. These are single steps on an ideal face, and not rates of growth."}, "known_errors": ["This method's transition states missed our check against measurements: r²SCAN+rVV10 put 18 of 19, mostly of small molecules on silicon and metals, lower against the gas than experiments do, and was off by 0.38 eV on average (76% of their mean size, or 3.7 decades in a rate at 250 °C), and rev-vdW-DF2 by 0.30 eV (59%). A second check judged r²SCAN+rVV10's mean errors by pass marks that we fixed beforehand. Its measurements are mostly of small molecules, and its desorptions mostly of weakly bound ones, near 200 K. The 55 free-energy barriers to desorption from metals were 22% off, mostly too high, which passes, but is no better than guessing one value for all (rev-vdW-DF2 was 30% off, mostly too low, and misses). Without Au and Ag r²SCAN+rVV10's error is 32%, which would miss. The 31 on bare oxides and graphite were 18% off, which passes (rev-vdW-DF2 was 29% off, and misses). The 20 prefactors of desorption were 1.5 decades off, mostly too high, which only just passes, but is no better than guessing one value for all. The 16 free-energy barriers to a first reaction on metals were 26% off, mostly too low, which misses (rev-vdW-DF2 was 26% off, mostly too low, and misses). The 14 free-energy barriers to a layer's decomposition on metals were 51% off, mostly too high, which misses, and is no better than guessing one value for all (rev-vdW-DF2 was 50% off, and misses). The worst was four times too high, in a perfect layer that left its fragments no free site, and 3 more layers gave no value. The 10 chances that a precursor reacts at a collision were 4.2 decades off, too high in 8, which misses, and is no better than guessing one value for all (rev-vdW-DF2 was 4.0 decades off, too high in 8, and misses). About half of those references are our estimates from the dose that saturates a face, whereas the calculation is for its best site. The 12 chances that H₂ or CH₄ reacts at a collision with a metal were 1.6 decades off, too high in 12, which passes (rev-vdW-DF2 was 1.0 decades off, too high in 10, and passes). The 43 full layers' densities were 27% off, which misses. On metals the outcome was right for 42 of 43 molecules that react on heating, and 18 of 27 that leave whole, which misses. Another 5 of its slowest cases hadn't ended. No rate was checked for a precursor of Mo, Ru or Hf, on a native oxide, or for any precursor on a layer.", "The layer is one packing in a small periodic cell, on an ideal slab, and a missing molecule repeats in every cell. A real layer has a range of gaps, and boundaries and dirt, and can spread aside to make room. A co-reactant can also change it, as by hydrolysing a silane's remaining ligands. So these numbers don't say whether a real film grows. No barrier in a layer has been checked against a measurement.", "Forty cases on layers were searched again, from another seed and with twice the effort. In r²SCAN+rVV10, 76 bound states moved by 0.06 eV on average (5% of the binding), and three were lower by 0.2 to 0.9 eV. 126 reactions' tops moved by 0.15 eV (13% of their mean distance from the gas's level): 12 were lower by 0.2 to 1.3 eV, and 14 higher by 0.2 to 1.0. So the fastest rate at 250 °C moved over a hundredfold on 17 of 75 faces. Both searches share their potentials and their rules for sites, and can miss the same path.", "Outside the rates, energies are electronic ones, extrapolated to no smearing, with no zero-point, thermal or entropy terms and no spin–orbit coupling. They hold for this slab and coverage, and the slab's size wasn't varied for this case.", "These are calculated steps on ideal slabs, and no forecast of whether or where a film grows, even where the methods agree. A rule that we built on such steps called 22 of 50 published cases of selective deposition rightly (44%), where always saying “no selectivity” gets 25."], "on_the_full_layer": {"the_layer_alone": {"room_above_the_roomiest_site_Å": 2.3, "work_function_eV": 3.04, "dipole_e_Å": 1.65}, "binding": {"value": {"quantity": "adsorption energy of the whole precursor, which is negative where it binds", "eV": {"r²SCAN+rVV10": -0.52, "optB88-vdW": -0.66, "rev-vdW-DF2": -0.45}, "agreement": "The slab's 3 methods with dispersion agree on the sign, and span 0.21 eV, or 40% of r²SCAN+rVV10's value."}, "held_by": "no bond or hydrogen bond, going by distances", "shortest_distances_Å": {"its Hf to an inhibitor's H": 3.26}, "height_of_its_Hf_above_the_undisturbed_layer's_highest_heavy_atom_Å": 0.5, "bader_charge_of_the_bound_molecule_e": -0.03}, "reactions": [{"sort": "scission of its Hf–Cl bond", "equation": "HfCl₄ → HfCl₃* + Cl*", "outcome": "Its products didn't keep their bonds as DFT relaxed them."}], "not_searched": ["No attack on the inhibitor was searched, since none of the usual sorts suits it and this precursor."], "rates": {"celsius": [150, 250, 350], "gas_pressure_Pa": 10, "log10_collisions_with_a_site_per_second": [4.2, 4.1, 4.1], "the_whole_molecule": {"vibrations": "estimated", "entropy_of_adsorption_J_per_mol_K_at_250_C_and_1_bar": -164, "desorption": {"log10_prefactor_per_second_at_250_C": 16.5, "arrhenius_activation_energy_eV_at_250_C": {"r²SCAN+rVV10": 0.41, "optB88-vdW": 0.55}, "log10_rate_constant_per_second": {"r²SCAN+rVV10": [11.6, 12.5, "at once"], "rev-vdW-DF2": [12.4, "at once", "at once"], "optB88-vdW": [9.9, 11.2, 12.0], "spread": [2.5, null, null]}}, "log10_share_of_sites_taken_if_it_did_not_react": {"r²SCAN+rVV10": [-7.4, -8.4, -9.1], "rev-vdW-DF2": [-8.3, -9.1, -9.7], "optB88-vdW": [-5.7, -7.1, -7.9], "spread": [2.6, 2.0, 1.8]}}}, "notes_on_the_results": {"doubts": ["No reaction with lasting products was found, which doesn't show that there is none."]}}, "on_the_layer_with_one_molecule_missing": {"the_layer_alone": {"room_above_the_roomiest_site_Å": 3.2, "work_function_eV": 3.06, "dipole_e_Å": 1.63}, "binding": {"doubts": ["Some of these results are doubtful; see the notes after them."], "value": {"quantity": "adsorption energy of the whole precursor, which is negative where it binds", "eV": {"r²SCAN+rVV10": -0.65, "optB88-vdW": -0.77, "rev-vdW-DF2": -0.56}, "agreement": "The slab's 3 methods with dispersion agree on the sign, and span 0.21 eV, or 32% of r²SCAN+rVV10's value."}, "held_by": "no bond or hydrogen bond, going by distances", "shortest_distances_Å": {"its Hf to an inhibitor's C": 3.52}, "height_of_its_Hf_above_the_undisturbed_layer's_highest_heavy_atom_Å": 0.0, "bader_charge_of_the_bound_molecule_e": -0.05, "notes_on_the_results": {"doubts": ["The whole precursor also has a lower state between the inhibitors. In r²SCAN+rVV10 it lies at -1.41 eV from the gas, and a held structure on that way in at -0.55. The rates don't wait in it, and so may be too high where it's cool."]}}, "reactions": [{"sort": "scission of its Hf–Cl bond", "equation": "HfCl₄ → HfCl₃* + Cl*"}], "not_searched": ["No attack on the inhibitor was searched, since none of the usual sorts suits it and this precursor."], "rates": {"celsius": [150, 250, 350], "gas_pressure_Pa": 10, "log10_collisions_with_a_site_per_second": [4.2, 4.1, 4.1], "the_whole_molecule": {"vibrations": "estimated", "entropy_of_adsorption_J_per_mol_K_at_250_C_and_1_bar": -164, "desorption": {"log10_prefactor_per_second_at_250_C": 16.5, "arrhenius_activation_energy_eV_at_250_C": {"r²SCAN+rVV10": 0.53, "rev-vdW-DF2": 0.45, "optB88-vdW": 0.65}, "log10_rate_constant_per_second": {"r²SCAN+rVV10": [10.1, 11.3, 12.1], "rev-vdW-DF2": [11.1, 12.2, 12.8], "optB88-vdW": [8.7, 10.2, 11.2], "spread": [2.4, 2.0, 1.6]}}, "log10_share_of_sites_taken_if_it_did_not_react": {"r²SCAN+rVV10": [-5.9, -7.2, -8.1], "rev-vdW-DF2": [-7.0, -8.1, -8.8], "optB88-vdW": [-4.5, -6.1, -7.1], "spread": [2.5, 2.0, 1.7]}}, "reactions": [{"equation": "HfCl₄ → HfCl₃* + Cl*"}]}}, "run_times": ["annealing of the layer with the learned potential PET-MAD and D3(BJ), 2 runs (152 to 169 atoms): 471 to 1,258 s each on 16 vCPUs (AMD EPYC).", "search for the precursor's poses on the layer with the learned potential PET-MAD and D3(BJ), 2 runs (157 to 174 atoms): 602 to 631 s each on 16 vCPUs (AMD EPYC).", "search for the precursor's reaction in the layer with the learned potential PET-MAD and D3(BJ), 2 runs (157 to 174 atoms): 2,215 to 2,864 s each on 16 vCPUs (AMD EPYC, Intel Xeon).", "r²SCAN+rVV10 relaxation of a molecule in the DFT code, with the learned potential PET-MAD choosing the steps (5 atoms): 25 s on 8 vCPUs (AMD EPYC).", "r²SCAN+rVV10 single point of a molecule in the DFT code, with a search for lower electronic states (5 atoms): 30 s on 8 vCPUs (AMD EPYC).", "r²SCAN+rVV10 relaxation, with the learned potential PET-MAD choosing the steps, 10 runs (152 to 174 atoms): 63 to 1,582 s each on 16 vCPUs (AMD EPYC, Intel Xeon).", "anneals by molecular dynamics, and relaxations with a learned potential, and not DFT, 6 runs (157 to 174 atoms): 155 to 201 s each on one shared H100.", "r²SCAN+rVV10 single point, with a search for lower electronic states, 10 runs (152 to 174 atoms): 900 to 4,008 s each on 16 vCPUs (AMD EPYC, Intel Xeon).", "r²SCAN+rVV10 search for a saddle in the DFT code, with the learned potential PET-MAD choosing the steps, 3 runs (157 to 174 atoms): 331 to 2,206 s each on 16 vCPUs (AMD EPYC, Intel Xeon).", "rev-vdW-DF2 single point, with a search for lower electronic states, 10 runs (152 to 174 atoms): 498 to 2,391 s each on 16 vCPUs (AMD EPYC, Intel Xeon).", "optB88-vdW single point, with a search for lower electronic states, 10 runs (152 to 174 atoms): 480 to 2,073 s each on 16 vCPUs (AMD EPYC, Intel Xeon).", "rev-vdW-DF2 single point of a molecule in the DFT code, with a search for lower electronic states (5 atoms): 24 s on 8 vCPUs (AMD EPYC).", "optB88-vdW single point of a molecule in the DFT code, with a search for lower electronic states (5 atoms): 24 s on 8 vCPUs (AMD EPYC).", "r²SCAN+rVV10 held relaxation, with the learned potential PET-MAD choosing the steps (157 atoms): 401 s on 16 vCPUs (Intel Xeon)."]}